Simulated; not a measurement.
{"formula": "CaNiCu2Ga4", "space_group": "R-3m", "property": "plasma frequency and Fermi velocity", "method": {"name": "r²SCAN", "program": "The DFT code and BoltzTraP2 26.3.1", "known_error": "In our tests on 28 metals, its plasma frequencies missed the measured ones by 13% in the median and were mostly too high, most of all in the magnets Fe and FeSn, at 1.7 and 2.6 times the measured."}, "notes": ["BoltzTraP2 interpolated the bands from 198 irreducible k-points. The sums over the Fermi surface are at 300 K, without spin–orbit coupling. The plasma frequency is Drude's, unscreened. All electrons are taken to have one mean free path λ, which isn't calculated. Correlations that make electrons heavier are left out."], "structure": {"cell": {"a": 4.082, "c": 27.109}, "sites": [["Ca", "3a", 0, 0, 0], ["Ni", "3b", 0, 0, 0.5], ["Cu", "6c", 0, 0, 0.2298], ["Ga", "6c", 0, 0, 0.1327], ["Ga", "6c", 0, 0, 0.4065]], "relaxed_in": "r²SCAN", "starting_structure": "a calculated one from the Alexandria database"}, "values": {"plasma_frequency_eV": 5.67, "rms_fermi_velocity_1e5_m_per_s": 7.93, "resistivity_times_mean_free_path_1e-16_ohm_m2": 12.6, "lowest_plasma_frequency_eV": 1.53, "highest_plasma_frequency_eV": 6.86, "resistivity_times_mean_free_path_along_best_axis_1e-16_ohm_m2": 8.74, "resistivity_times_mean_free_path_along_worst_axis_1e-16_ohm_m2": 119}, "ground_state": {"method": "r²SCAN", "program": "dft", "energy_above_hull_meV_per_atom": 89, "magnetic_order": "none"}, "notes_on_the_results": {"notes": ["The plasma frequency is 6.86 eV in the ab plane and 1.53 along c, with a root mean square of 5.67. On their own k-mesh, these sums have 0.32 states per eV and atom at the Fermi level.", "The resistivity times λ is 8.74 × 10⁻¹⁶ Ω m² in the ab plane and 119 along c, with a harmonic mean of 12.6."]}, "run_times": {"this_property": ["r²SCAN single point with band energies (8 atoms, 432 k-points, bands at 80 k-points): 16 s on 4 vCPUs (AMD EPYC).", "r²SCAN single point with band energies, 2 runs (8 atoms, 432 k-points): 10 s (bands at 198 k-points) and 12 s (bands at 320 k-points) on 16 vCPUs (AMD EPYC).", "BoltzTraP2, band interpolation and Boltzmann transport, 2 runs (8 atoms, 6 bands): 11 s (198 irreducible k-points) and 12 s (80 irreducible k-points) on 4 vCPUs (Intel Xeon).", "Together these used 8.5 vCPU-minutes."]}}